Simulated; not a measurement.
{"material": "amorphous Zn₆₃Ga₂₂Si₁₅ oxide", "nominal_atomic_percent": {"Ga": 9.73, "O": 55.75, "Si": 6.64, "Zn": 27.88}, "how_its_cells_were_made": "The learned potential PET-MAD-S 1.6 cooled 6 melts of about 102 atoms (starting temperature 2800 to 3000 K) at 61 to 65 K/ps, with its pressure corrected to DFT's, to 45% of their starting temperature, and then to 300 K in a few ps. VASP, in r²SCAN+rVV10 without spin, then relaxed each glass's atoms and volume at 0 K. Springs kept the hot anions from pairing. So fast a quench leaves more disorder than a real glass has, and the composition may really crystallise or unmix.", "cell": "Number 5 of 6. One cell's values scatter about the glass's.", "atoms_in_the_cell": {"Ga": 10, "O": 58, "Si": 7, "Zn": 29}, "structure": {"method": "A learned potential's quench, last relaxed in r²SCAN+rVV10 by our DFT code.", "cubic_cell_side_angstrom": 10.855, "positions_angstrom": {"Ga": [[7.5, 0.96, 4.18], [8.68, 6.69, 5.33], [1.53, 10.08, 4.43], [0.29, 8.32, 6.65], [6.09, 4.05, 8.55], [1.58, 8.37, 1.67], [10.17, 7.86, 10.12], [0.6, 3.36, 8.11], [8.01, 6.03, 10.77], [8.88, 4.69, 2.79]], "O": [[8.51, 4.99, 4.54], [7.12, 7.58, 6.01], [9.48, 9.03, 6.9], [8.78, 1.51, 10.32], [3.75, 7.34, 10.36], [0.54, 7.81, 8.43], [10.71, 10.83, 4.65], [10.8, 0.22, 7.96], [1.78, 1.03, 2.04], [4.92, 6.38, 4.46], [10.29, 6.01, 2.6], [8.98, 7.62, 0.87], [4.26, 3.46, 8.76], [0.89, 2.74, 3.82], [3.52, 2.76, 3.13], [8.6, 7.82, 3.62], [2.75, 6.88, 1.9], [10.17, 2.92, 6.97], [5.84, 1.29, 9.35], [5.71, 2.45, 1.52], [9.44, 3.19, 1.96], [9.7, 6.02, 9.83], [0.51, 3.47, 9.98], [0.9, 7.41, 0.1], [1.87, 9.76, 0.42], [10.57, 6.99, 5.49], [7.56, 5.44, 1.7], [2.61, 4.94, 0.06], [4.91, 5.55, 1.18], [4.37, 1.38, 6.96], [5.66, 4.04, 3.61], [3.7, 7.14, 7.29], [5.87, 9.16, 8.39], [7.14, 4.42, 10.07], [2.44, 9.04, 3.25], [2.52, 1.29, 10.37], [5.69, 1.35, 3.91], [4.93, 9.58, 5.67], [8.78, 5.71, 7.02], [2.37, 5.86, 4.73], [7.1, 7.28, 9.77], [2.12, 2.29, 7.87], [7.49, 10.13, 4.9], [2.61, 0.77, 4.52], [7.15, 3.08, 7.47], [1.73, 9.17, 6.0], [8.7, 2.09, 4.93], [4.13, 0.05, 1.24], [6.76, 10.22, 0.6], [5.83, 5.75, 7.91], [9.26, 9.39, 9.56], [3.57, 3.91, 6.27], [5.51, 8.09, 2.76], [10.77, 8.64, 2.52], [8.68, 0.46, 2.76], [3.04, 9.89, 8.53], [1.22, 5.1, 7.99], [8.12, 0.1, 7.73]], "Si": [[3.65, 2.76, 7.39], [9.62, 7.52, 2.36], [5.17, 2.64, 3.04], [2.58, 0.3, 0.81], [3.52, 6.17, 0.64], [9.47, 10.15, 8.1], [2.15, 1.88, 3.4]], "Zn": [[5.33, 6.54, 6.26], [0.66, 5.96, 4.1], [10.41, 6.0, 7.86], [8.31, 0.48, 0.93], [3.93, 4.63, 4.49], [5.3, 9.44, 1.6], [4.43, 0.5, 5.24], [10.23, 1.23, 6.11], [5.02, 7.34, 8.9], [9.88, 2.87, 0.13], [6.18, 4.13, 0.81], [3.48, 7.46, 3.73], [0.81, 5.45, 10.32], [2.22, 8.39, 9.56], [6.23, 8.66, 4.41], [9.25, 9.72, 4.0], [6.89, 9.62, 6.75], [5.96, 6.13, 2.79], [10.04, 1.92, 3.37], [7.17, 9.23, 9.88], [2.57, 5.68, 6.73], [4.79, 0.0, 8.46], [2.73, 3.18, 10.17], [3.49, 8.97, 6.8], [5.56, 0.99, 0.26], [8.48, 3.73, 6.19], [1.76, 0.45, 8.62], [7.65, 1.71, 8.74], [7.53, 6.75, 7.96]]}}, "density": {"method": "The volume that VASP's r²SCAN+rVV10 gave after the learned potential's quench.", "known_error": "It was 4% from the measured density (root mean square) in 45 oxide glasses and dense films.", "g_per_cm3": 4.83}, "thermal_conductivity": {"method": "Calculated by the harmonic theory of Allen and Feldman, in r²SCAN+rVV10 without spin, by our plane-wave PAW DFT code. That relaxed the cell's atoms again at its volume, to 0.003 eV/Å, and found its force constants by perturbation theory, at 500 eV and Γ. They were interpolated to 4×4×4 wavevectors, with the long-ranged forces of the Born charges. A mode's diffusivity sums its couplings to the others by the heat flux, and we gave that sum's delta function a Gaussian's standard deviation of 0.99 meV, which is four spacings of the lower half of the modes. The modes have Bose–Einstein statistics, and the structure is frozen at every temperature. Anharmonicity, the long free paths of sound waves, any electrons' heat and a film's interfaces are left out.", "known_error": "It usually reads low, and it failed its check on films. For about 55 bulk oxide glasses at room temperature, it gave a median 0.8 of the measured value, and 0.65 to 1.1 for eight in ten. About a quarter of those were measured as diffusivities, which we multiplied by our own heat capacities. For 19 oxide and nitride films the median was 0.8 too, but that range was 0.5 to 1.6, and it predicted the changes between one laboratory's films no better than assuming none. In–Zn and In–Ga–Zn oxides read 0.45 to 0.75, and no oxide of Hf or Zr could be checked. Other temperatures are nearly unchecked, and the cold values can be much lower still, as Si₃N₄'s was at 100 K.", "at_300_k_w_per_m_k": 0.715, "along_x_y_and_z_at_300_k_w_per_m_k": [0.718, 0.706, 0.721], "by_temperature_w_per_m_k": {"100 K": 0.443, "150 K": 0.561, "200 K": 0.634, "250 K": 0.682, "300 K": 0.715, "400 K": 0.755, "500 K": 0.778, "600 K": 0.791}}, "dielectric_response": {"method": "Perturbation theory in r²SCAN+rVV10 by our DFT code, on a shifted 2×2×2 mesh, with the ions' part from the harmonic modes at Γ. One soft mode can dominate that part in a cell.", "known_error": "These weren't themselves checked against measurements. In 356 oxide cells both constants were a median 2% above those of a method in VASP, whose static constant erred by about 25% against measured oxides. That one was 1.6 to 1.8 times too high for five of nine films with much La or Zr, and only 0.4 to 0.6 of the four highest measured constants, those of Nb₂O₅, SrTa₂O₆, LaLuO₃ and a bismuth borate.", "electronic_dielectric_constant": 3.5, "static_dielectric_constant": 10.7, "mean_born_charges_e": {"Ga": 2.85, "O": -1.92, "Si": 3.23, "Zn": 2.08}}, "run_times": ["r²SCAN+rVV10 relaxation, perturbation theory with a field and Allen–Feldman sums in our DFT code (104 atoms): 614 s on 16 vCPUs (AMD EPYC)."]}